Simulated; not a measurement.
{"formula": "Rb2DyTmSe4", "space_group": "P2/m", "property": "refractive index and optical absorption", "method": {"name": "r²SCAN+rVV10 by independent particles, moved to HSE06's gap, without excitons, local fields, phonons or spin–orbit coupling", "program": "our DFT code", "known_error": "We have no test with 4f electrons held in the core, and in our tests on 54 other crystals with direct gaps over 1.2 eV, it missed the refractive index measured below the gap by 3% on average."}, "notes": ["The 4f electrons of Dy and Tm are held in the core, so every transition from or to them is missing, and the real crystal can absorb light below these onsets.", "The onsets share the error of HSE06's gap. In our tests on six semiconductors with 4f electrons in the core, HSE06's gap was narrower than the measured one, mostly an edge of absorption, by 0.35 eV on average and by up to 0.6.", "The remaining notes are on the crystal's structure and ground state.", "Dy and Tm are calculated as trivalent, with their 4f electrons held in the core, so those moments and levels are left out. Their PAW files are pslibrary's, regenerated with an added f projector that was set by agreement with VASP.", "Tm's empty 4f level may really lie below the conduction band, and narrow the gap.", "The gap in r²SCAN+rVV10 is usually too narrow, unless a real 4f level lies inside it."], "structure": {"cell": {"a": 7.206, "b": 4.161, "c": 8.247, "beta": 106.94}, "sites": [["Rb", "1a", 0, 0, 0], ["Rb", "1e", 0.5, 0.5, 0], ["Dy", "1f", 0, 0.5, 0.5], ["Tm", "1g", 0.5, 0, 0.5], ["Se", "2m", 0.2351, 0, 0.6966], ["Se", "2n", 0.271, 0.5, 0.3047]], "relaxed_in": "r²SCAN+rVV10", "starting_structure": "a calculated one from the Alexandria database"}, "values": {"refractive_index_at_long_wavelengths": 2.27, "electronic_permittivity": 5.15, "refractive_index_at_589_nm": 2.41, "refractive_index_at_589_nm_by_polarisation": {"perpendicular to the ab plane": 2.31, "along b": 2.45, "along a": 2.45}, "birefringence_at_long_wavelengths": 0.102, "birefringence_at_589_nm": 0.141, "abbe_number": null, "onset_of_direct_absorption_at_1_per_μm_eV": 3.52, "onset_above_band_gap_eV": 0.8, "onset_of_direct_absorption_at_10_per_μm_eV": 3.59, "direct_absorption_at_589_nm_per_μm": 0, "efficiency_of_an_ideal_solar_cell_0.5_μm_thick_by_direct_absorption_percent": 1.1}, "ground_state": {"method": "r²SCAN+rVV10", "program": "our DFT code", "energy_above_hull_meV_per_atom": 1, "magnetic_order_without_4f_moments": "none"}, "notes_on_the_results": {"notes": ["Every transition is moved up by 0.47 eV, which makes the least direct gap 2.72 eV, as in HSE06. That is also its band gap.", "The transition across r²SCAN+rVV10's least direct gap, at Γ, is weak: its Kane energy 2|p|²/m is 0.01 eV, as a mean over polarisations. That is summed over the 2 transitions within about 0.03 eV of the lowest. The first transition at that point whose mean Kane energy is 1 eV or more lies 0.85 eV higher.", "Direct absorption that is under 1 per μm, but can still matter in a thick piece, begins at the least direct gap of 2.72 eV.", "The polarisations' onsets lie close together: their spread, from where one reaches 1 per μm to where all do, is 0.03 eV.", "Up to 10 eV, the mean ε₂, smoothed by 0.1 eV, has peaks of 9.1 at 4.1 eV, 8.0 at 6.5 eV, 7.8 at 7.4 eV and 3.5 at 9.4 eV.", "The mean index rises by 0.1225 from 656 to 486 nm, for an Abbe number of 11.5, which doesn't count, since the crystal absorbs at or near those wavelengths.", "Sunlight (AM1.5G) offers 3.8 mA/cm² above the band gap of 2.72 eV, of which a film 500 nm thick on a mirror, with no reflection at its front, absorbs 0.5. With only the radiative loss of a perfect absorber with that gap, a film's efficiency would be 1.1%."]}, "run_times": {"this_property": ["Our DFT code, HSE06 single point with band energies (8 atoms, 48 k-points, bands at 4 k-points): 2.5 min on 16 vCPUs (Intel Xeon).", "Our DFT code, r²SCAN+rVV10 single point with independent-particle optics (8 atoms, 72 k-points, 36-point k-mesh for the optics, 105 bands, k·p interpolation between the k-points): 1.8 min on 4 vCPUs (Intel Xeon).", "Our DFT code, r²SCAN+rVV10 single point with independent-particle optics (8 atoms, 72 k-points, 1 k-point for the optics, 26 empty bands): 52 s on 4 vCPUs (Intel Xeon).", "Together these used 50 vCPU-minutes."]}}